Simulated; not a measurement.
{"formula": "NbFeNiIr", "space_group": "Pmmm", "property": "magnetic ground state among collinear orders", "method": {"name": "r²SCAN", "program": "dft", "known_error": "On metals of V to Ni other than oxides and halides in our tests, it told rightly whether a magnet has a net moment or is an antiferromagnet in 82 of 96, made strong magnets' net moments 14% too large on average, and gave moments to 13 of 22 that have no magnetic order. Its competing phases and elements may have used any of our builds. Put on one zero, their energies agreed within 0.13 meV per atom in nine of ten, but about one magnetic run in fifty ended in another state."}, "notes": ["The moments are spins alone, and a site's is that within a sphere whose radius is about 0.4 of its atom's shortest bond.", "The values with spin–orbit coupling rest on a further run, with no atom moved and the spins started along c. All the others leave it out.", "Moments that are too large can reverse the polarisation's sign, as they do in iron.", "r²SCAN puts the magnetic metals Cr, Fe and Co too low in energy beside many of their compounds, so one that has been made can seem unstable, most of all where that element is among its competing phases.", "In our tests r²SCAN made most magnetic metals' net moments too large, a few by over half. A weak moment can be several times too large, and even a large one may not be real."], "caution": "Some of these results are doubtful; see the notes after them.", "values": {"magnetic_order": "ferromagnetic", "kind_of_order_is_decided_in_this_method": true, "net_moment_μB_per_formula_unit": 1.83, "magnetisation_T": 0.4, "site_moments_μB": {"Nb": -0.45, "Fe": 2.46, "Ni": 0.03, "Ir": 0.11}, "spin_polarisation_at_fermi_level_percent": -66, "with_spin_orbit": {"sizes_of_spin_moments_μB": {"Nb": 0.44, "Fe": 2.46}, "net_spin_moment_μB_per_formula_unit": 1.85}, "without_it_on_the_same_k_points": {"sizes_of_spin_moments_μB": {"Nb": 0.45, "Fe": 2.46}, "net_spin_moment_μB_per_formula_unit": 1.84}, "list_of_orders": [{"order": "parallel spins", "energy_meV_per_magnetic_atom": 0}, {"order": "spins opposed in none of the Fe–Fe pairs at 3.74 Å and 1/4 at 3.78 Å", "energy_meV_per_magnetic_atom": 41}, {"order": "spins opposed in none of the Fe–Fe pairs at 3.74 Å and half at 3.78 Å", "energy_meV_per_magnetic_atom": 68}, {"order": "spins opposed in all of the Fe–Fe pairs at 3.74 Å and none at 3.78 Å", "energy_meV_per_magnetic_atom": 135}]}, "structure": {"cell": {"a": 3.748, "b": 3.783, "c": 3.779}, "sites": [["Nb", "1a", 0, 0, 0], ["Fe", "1f", 0.5, 0.5, 0], ["Ni", "1d", 0.5, 0, 0.5], ["Ir", "1g", 0, 0.5, 0.5]], "relaxed_in": "r²SCAN", "starting_structure": "a calculated one from the Alexandria database"}, "ground_state": {"method": "r²SCAN", "program": "dft", "energy_above_hull_meV_per_atom": 54}, "notes_on_the_results": {"notes": ["By their coarse meshes of k-points, the list's energies can be several meV off.", "The polarisation is averaged over about 0.1 eV, and is negative since it favours the minority spin.", "The opposed moments on Nb are too small to count in the order's name, and over 0.5 μB they would make it ferrimagnetic.", "This is the lowest state found from 11 collinear starts. The list's distances and energies, per Fe, are from rougher runs with fewer k-points, on the structure relaxed from parallel spins. With the two compared states relaxed and with the full k-points, the best other state of short period (spins opposed in none of the pairs at 3.74 Å and half at 3.78 Å) lies 69 meV per Fe higher. An order that turns over less often, as with two layers up and two down, or unevenly, as with one spin in four, lies closer to parallel spins, at +41 meV per Fe in the rougher runs, but isn't counted as the best other state. The list leaves out further states, from +140 up."]}}